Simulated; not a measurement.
{"formula": "YRuAl", "space_group": "Pbcm", "property": "Mössbauer parameters", "of": {"nucleus": "99Ru"}, "method": {"name": "r²SCAN", "program": "dft", "known_error": "In our tests its isomer shifts missed 11 measured ones by 0.06 mm/s on average, of a range of 1.9."}, "notes": ["The parameters are for atoms at rest. Velocities are for the γ ray of 89.4 keV. The coupling is eQVzz, for the excited level's tabulated quadrupole moment Q of +231 mb (Stone, IAEA, INDC(NDS)-0833, 2021).", "The isomer shift is against Ru metal, from the density at the nucleus by a straight line that is fitted to the measured shifts of 11 sites. Four of those are complex ions, which we calculated in salts of our own choice. We haven't compared this nucleus's calculated couplings with measured ones."], "structure": {"cell": {"a": 5.425, "b": 7.562, "c": 5.695}, "sites": [["Y", "4d", 0.1403, 0.0992, 0.25], ["Ru", "4d", 0.3645, 0.4798, 0.25], ["Al", "4c", 0.6123, 0.25, 0]], "relaxed_in": "r²SCAN", "starting_structure": "a calculated one from the Alexandria database"}, "values": {"sites": {"Ru": {"isomer_shift_mm_per_s": -0.09, "quadrupole_coupling_mm_per_s": 0.71, "Vzz_1e21_V_per_m2": 9.12, "asymmetry": 0.72, "Vzz_axis": "at 75° to its shortest bond (to Al)"}}}, "ground_state": {"method": "r²SCAN", "program": "dft", "energy_above_hull_meV_per_atom": 19, "magnetic_order": "none"}, "notes_on_the_results": {"notes": ["By Löwdin's projections, Ru's d orbitals hold 7.67 electrons, and dxy + dx²−y² − (dxz + dyz)/2 − dz² is −0.12, with z along the axis of Vzz. These counts move charge from anions to cations, so they compare only between sites with like neighbours, and to about 0.03 electron. A positive imbalance makes Vzz more positive, but uneven p orbitals, which aren't counted, often outweigh it.", "The remaining notes are on the crystal's structure and ground state.", "Another structure of this formula, one from OQMD in space group Pnma, lies 10 meV per atom below the crystal."]}, "run_times": {"this_property": ["r²SCAN single point with electric field gradients, 2 runs (12 atoms): 5 s (392 k-points) and 8 s (768 k-points) on 16 vCPUs (AMD EPYC).", "r²SCAN single point (12 atoms, 392 k-points): 7 s on 16 vCPUs (AMD EPYC).", "Together these used 5.3 vCPU-minutes."]}}